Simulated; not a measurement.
{"formula": "GeAsSe", "space_group": "Pnna", "property": "infrared spectrum", "method": {"name": "r²SCAN+rVV10, from the harmonic vibrations at Γ and the Born charges, with the response to a field in r²SCAN", "program": "dft", "known_error": "In our tests of r²SCAN on 200 measured infrared and Raman lines of 41 crystals, half of the frequencies were within 1.6% and nine in ten within 7%, soft ones worst, but no intensity was compared with a measurement."}, "notes": ["By symmetry, the optical modes are 8Ag + 9B1g + 10B2g + 9B3g, seen in Raman spectra alone; 8B1u + 9B2u + 8B3u, seen in infrared spectra alone; and 8Au, seen in neither.", "The lines are at their harmonic, transverse frequencies. Stability away from Γ wasn't calculated. Only some are described one by one, mostly the strongest. Intensities are areas, averaged over directions and for a mole of the formula as it's written. A relative one has the largest as 100, and is null where symmetry forbids the line. Brackets give the direction of the field that is absorbed. Only the main shares of the kinetic energy are given. A line with no motion named may still stretch bonds.", "The remaining notes are on the crystal's structure and ground state.", "The gap in r²SCAN+rVV10 is typically 20 to 30% too narrow, by our tests."], "structure": {"cell": {"a": 5.085, "b": 10.188, "c": 11.907}, "sites": [["Ge", "4c", 0.25, 0, 0.2343], ["Ge", "4d", 0.7052, 0.25, 0.25], ["As", "8e", 0.0785, 0.5855, 0.8688], ["Se", "8e", 0.0716, 0.6566, 0.39]], "relaxed_in": "r²SCAN+rVV10", "starting_structure": "a measured one from the Crystallography Open Database"}, "values": {"infrared_active_lines": 25, "strongest_line_cm-1": 247, "its_intensity_km_per_mol": 80.7, "total_intensity_km_per_mol": 286, "highest_polar_longitudinal_frequency_cm-1": 323, "lines": [{"frequency_cm-1": 26, "symmetry": "B2g", "relative_intensity": null, "raman_active": true, "kinetic_energy": "Se 46%, Ge 32%, As 22%"}, {"frequency_cm-1": 82, "symmetry": "B3u (∥ a)", "relative_intensity": 11, "raman_active": false, "kinetic_energy": "Se 83%"}, {"frequency_cm-1": 113, "symmetry": "B3u (∥ a)", "relative_intensity": 11, "raman_active": false, "kinetic_energy": "Ge 35%, As 34%, Se 31%"}, {"frequency_cm-1": 234, "symmetry": "B2u (∥ b)", "relative_intensity": 19, "raman_active": false, "kinetic_energy": "Ge 54%, As 44%", "motion": "stretches Ge–As"}, {"frequency_cm-1": 237, "symmetry": "B3u (∥ a)", "relative_intensity": 64, "raman_active": false, "kinetic_energy": "Ge 53%, As 47%", "motion": "stretches Ge–As"}, {"frequency_cm-1": 247, "symmetry": "B2u (∥ b)", "relative_intensity": 100, "raman_active": false, "kinetic_energy": "Ge 57%, Se 35%", "motion": "stretches Ge–Se"}, {"frequency_cm-1": 250, "symmetry": "B3u (∥ a)", "relative_intensity": 66, "raman_active": false, "kinetic_energy": "Ge 56%, Se 34%", "motion": "stretches Ge–Se"}, {"frequency_cm-1": 293, "symmetry": "B2u (∥ b)", "relative_intensity": 27, "raman_active": false, "kinetic_energy": "Ge 65%, Se 32%", "motion": "stretches Ge–Se"}, {"frequency_cm-1": 320, "symmetry": "B1u (∥ c)", "relative_intensity": 24, "raman_active": false, "kinetic_energy": "Ge 66%, Se 24%", "motion": "stretches Ge–Se and Ge–As"}, {"frequency_cm-1": 323, "symmetry": "B1g", "relative_intensity": null, "raman_active": true, "kinetic_energy": "Ge 65%, Se 24%", "motion": "stretches Ge–Se and Ge–As"}], "all_absorbing_lines_cm-1": [41, 62, 66, 82, 86, 88, 103, 113, 130, 130, 145, 152, 185, 186, 227, 234, 237, 247, 250, 258, 269, 280, 285, 293, 320], "their_relative_intensities": [4, 4, 0, 11, 3, 0, 1, 11, 6, 0, 1, 0, 0, 3, 1, 19, 64, 100, 66, 2, 0, 0, 6, 27, 24]}, "ground_state": {"method": "r²SCAN+rVV10", "program": "dft", "energy_above_hull_meV_per_atom": 0, "magnetic_order": "none"}, "notes_on_the_results": {"notes": ["The Born charges, as means over directions and each element's atoms, are 1.92 for Ge, −0.42 for As and −1.50 for Se."]}, "run_times": {"this_property": ["r²SCAN+rVV10 finite-difference Γ-point phonons with their ground state (24 atoms, 36 k-points): 22 min on 16 vCPUs (Intel Xeon).", "r²SCAN DFPT permittivity and Born charges with their ground state (24 atoms, 36 k-points, 432-point k-mesh for the field's response in a reduced basis): 17 min on 16 vCPUs (Intel Xeon).", "Together these used 10 vCPU-hours."]}}